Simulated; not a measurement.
{"formula": "CaCd2Br6", "space_group": "C2/m", "property": "orbital make-up of the electronic states", "method": {"name": "r²SCAN+rVV10, with Löwdin's projections of the states", "program": "our DFT code", "known_error": "In our tests on 61 crystals, our DFT code and VASP agreed within 0.05 eV on a centre and 1 point on a share nine times in ten, but another choice of orbitals often changes a share by 10 to 60% of itself, and typically moves a centre by 0.1 eV, or by 0.3 for an early metal's d and 0.7 for a metal's p."}, "notes": ["Our DFT code projects the states on free atoms' orbitals, made orthogonal by Löwdin's method, and our own script averages over energy, so counts and shares are approximate.", "A shell's centre is the mean energy of the middle 80% of its filled states, over all its element's atoms, and its marks are the means around their 10% and 90% points. Its count includes its share of the bonds, so a formally empty shell has one too.", "In our tests against measurement (in arXiv:1505.05245 and arXiv:2007.11150), r²SCAN put the d states of Zn and Cd 1.6 to 3.2 eV too high.", "Energies are from the valence-band top, and states are counted down to −17 eV. A shell may have gaps between its marks, so its centre is a mean and needn't be a level. Weight in a distant band can pull a mark far out, and the centre too.", "The shares of the highest filled and the lowest empty state are means over any states that are degenerate with them. Those within 0.3 eV can differ, since a flatter band nearby can outweigh that state.", "The empty d shell of Ca is projected on for the shares, and not for the counts.", "The d shell of Ca is wide enough to take in part of the neighbours' states, so its weight in the filled states can be too high.", "These states are calculated without spin–orbit coupling, which would split Br 4p.", "The remaining notes are on the crystal's structure and ground state.", "The gap of a halide in r²SCAN+rVV10 is typically 25 to 35% too narrow, by our tests."], "caution": "Some of these results are doubtful; see the notes after them.", "structure": {"cell": {"a": 17.137, "b": 4.059, "c": 7.869, "beta": 100.58}, "sites": [["Ca", "2a", 0, 0, 0], ["Cd", "4i", 0.3317, 0, 0.6635], ["Br", "4i", 0.1713, 0, 0.0936], ["Br", "4i", 0.1672, 0, 0.5804], ["Br", "4i", 0.4973, 0, 0.7414]], "relaxed_in": "r²SCAN+rVV10", "starting_structure": "a calculated one from the Alexandria database"}, "values": {"filled_shells": {"Cd 4d": {"electrons_per_atom": 10.0, "centre_eV": -6.95, "lower_mark_eV": -7.1, "upper_mark_eV": -6.8}, "Br 4p": {"electrons_per_atom": 5.6, "centre_eV": -1.31, "lower_mark_eV": -2.9, "upper_mark_eV": -0.3}}, "shares_within_0.3_eV_of_the_valence_band_top_percent": {"Br 4p": 96, "Cd 4d": 3, "the rest": 1}, "shares_within_0.3_eV_of_the_conduction_band_bottom_percent": {"Br 4p": 20, "Ca 3d": 3, "the rest": 77}, "shares_of_the_highest_filled_state_percent": {"Br 4p": 96, "Cd 4d": 3}, "shares_of_the_lowest_empty_state_percent": {"Br 4p": 17, "Ca 3d": 3, "the rest": 80}}, "ground_state": {"method": "r²SCAN+rVV10", "program": "our DFT code", "energy_above_hull_meV_per_atom": 9, "magnetic_order": "none"}, "notes_on_the_results": {"notes": ["The rest of the states lies in shells that aren't named, such as most elements' outer s, or in no orbital, as between the atoms. At the conduction-band bottom it is so large that the named shells are a poor description. Most metals' empty p shells aren't projected on, so their neighbours' counts and shares take in part of that weight."]}, "run_times": {"this_property": ["Our DFT code, r²SCAN+rVV10 single point with density of states, 2 runs (9 atoms, 196 k-points, 1,372-point k-mesh for the density of states): 48 to 56 s each on 16 vCPUs (Intel Xeon).", "Of these, the runs added for the analysis of the shells (methods run: r²SCAN+rVV10) used 15 vCPU-minutes.", "Of these, the runs added for the analysis of the band edges (methods run: r²SCAN+rVV10) used 13 vCPU-minutes.", "A calculation may also rest on runs that weren't added for it."]}}